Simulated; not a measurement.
{"formula": "Y4GeSb2Te", "space_group": "P2/m", "property": "Bader charges", "method": {"name": "r²SCAN+rVV10, with Bader's analysis of the density", "program": "our DFT code", "known_error": "In our tests on over 100 crystals, our DFT code's and VASP's mean charges of an element differed by 0.01 e in the median, and by about 0.3 e at most, in perchlorates, where our DFT code's match a calculation with all the electrons."}, "notes": ["Sites are numbered by element in the order of the structure's list, and are given only where an element's atoms differ by 0.05 e or more.", "A Bader charge is not an oxidation state: in a salt it's usually smaller, and in an alloy it also counts how the atoms share the space.", "Our own script averages the atoms' charges, and gives any maximum of the density on a bond between two like atoms of a non-metal or metalloid to those atoms.", "Electrons between the atoms, as in an electride, count as an atom's unless the density has a maximum there.", "The values leave out spin–orbit coupling."], "values": {"mean_charges_e": {"Y": 1.73, "Ge": -2.01, "Sb": -1.73, "Te": -1.43}, "charges_of_unlike_sites_e": {"Sb1": -1.78, "Sb2": -1.69}, "mean_basin_volumes_Å3": {"Y": 16.7, "Ge": 37.2, "Sb": 41.5, "Te": 40.0}}, "structure": {"cell": {"a": 7.457, "b": 4.31, "c": 7.486, "beta": 109.26}, "sites": [["Y", "2m", 0.2476, 0, 0.7653], ["Y", "2n", 0.2389, 0.5, 0.2345], ["Ge", "1a", 0, 0, 0], ["Sb", "1e", 0.5, 0.5, 0], ["Sb", "1g", 0.5, 0, 0.5], ["Te", "1f", 0, 0.5, 0.5]], "relaxed_in": "r²SCAN+rVV10", "starting_structure": "a calculated one from the Alexandria database"}, "ground_state": {"method": "r²SCAN+rVV10", "program": "our DFT code", "energy_above_hull_meV_per_atom": 33, "magnetic_order": "none"}, "run_times": {"this_property": ["Our DFT code, r²SCAN+rVV10 single point with Bader charges (8 atoms, 384 k-points): 14 s on 16 vCPUs (AMD EPYC)."]}}